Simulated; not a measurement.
{"formula": "CuGeO3", "space_group": "Pmma", "property": "Bader charges", "method": {"name": "r²SCAN+rVV10, with Bader's analysis of the density", "program": "our DFT code", "known_error": "In our tests on over 100 crystals, our DFT code's and VASP's mean charges of an element differed by 0.01 e in the median, and by about 0.3 e at most, in perchlorates, where our DFT code's match a calculation with all the electrons."}, "notes": ["A Bader charge is not an oxidation state: in a salt it's usually smaller, and in an alloy it also counts how the atoms share the space.", "Our own script averages the atoms' charges, and gives any maximum of the density on a bond between two like atoms of a non-metal or metalloid to those atoms.", "The remaining notes are on the crystal's structure and ground state.", "Without a U, the gap in r²SCAN+rVV10 of a compound with moments on an open d shell can be several times too narrow.", "r²SCAN+rVV10 can choose the wrong magnetic order, or give one to a crystal that really has none."], "values": {"mean_charges_e": {"Cu": 1.25, "Ge": 2.46, "O": -1.24}, "mean_basin_volumes_Å3": {"Cu": 10.2, "Ge": 7.6, "O": 13.5}}, "structure": {"cell": {"a": 8.23, "b": 2.947, "c": 4.819}, "sites": [["Cu", "2a", 0, 0, 0], ["Ge", "2f", 0.25, 0.5, 0.4337], ["O", "2e", 0.25, 0, 0.6403], ["O", "4j", 0.0776, 0.5, 0.2222]], "relaxed_in": "r²SCAN+rVV10", "starting_structure": "a measured one from the Crystallography Open Database"}, "ground_state": {"method": "r²SCAN+rVV10", "program": "our DFT code", "energy_above_hull_meV_per_atom": 61, "magnetic_order": "antiferromagnetic"}, "notes_on_the_results": {"notes": ["The remaining notes are on the crystal's structure and ground state.", "An estimate puts this formula's other structure higher. It rests on a stored DFT result in VASP's r²SCAN+rVV10, shifted by a fit to the scale of our DFT code's r²SCAN+rVV10. Only the shift depends on a structure that a learned potential relaxed."]}, "run_times": {"this_property": ["Our DFT code, r²SCAN+rVV10 single point with Bader charges (20 atoms, 180 k-points, spin-polarised): 14 s on 16 vCPUs (AMD EPYC)."]}}